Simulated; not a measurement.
{"formula": "Nb2Co3Ga", "space_group": "P6_3/mmc", "property": "plasma frequency and Fermi velocity", "method": {"name": "r²SCAN", "program": "The DFT code and BoltzTraP2 26.3.1", "known_error": "In our tests on 28 metals, its plasma frequencies missed the measured ones by 13% in the median and were mostly too high, most of all in the magnets Fe and FeSn, at 1.7 and 2.6 times the measured."}, "notes": ["BoltzTraP2 interpolated the bands from 675 irreducible k-points. The sums over the Fermi surface are at 300 K, without spin–orbit coupling. The plasma frequency is Drude's, unscreened. All electrons are taken to have one mean free path λ, which isn't calculated. Correlations that make electrons heavier are left out.", "These are the figures of the magnetic order that is given, and can change much with that order.", "The remaining notes are on the crystal's structure and ground state.", "r²SCAN puts the magnetic metals Cr, Fe and Co too low in energy beside many of their compounds, so one that has been made can seem unstable, most of all where that element is among its competing phases.", "r²SCAN can give a metal moments that are too large, or that the real one lacks, and can choose the wrong order."], "structure": {"cell": {"a": 4.833, "c": 8.137}, "sites": [["Nb", "4f", "1/3", "2/3", 0.0695], ["Co", "6h", 0.8275, 0.655, 0.25], ["Ga", "2a", 0, 0, 0]], "relaxed_in": "r²SCAN", "starting_structure": "a calculated one from the Materials Project"}, "values": {"plasma_frequency_eV": 2.83, "rms_fermi_velocity_1e5_m_per_s": 2.45, "resistivity_times_mean_free_path_1e-16_ohm_m2": 16.8, "lowest_plasma_frequency_eV": 2.35, "highest_plasma_frequency_eV": 3.6, "resistivity_times_mean_free_path_along_best_axis_1e-16_ohm_m2": 11.1, "resistivity_times_mean_free_path_along_worst_axis_1e-16_ohm_m2": 22.7, "spin_polarisation_of_current_percent": 38}, "ground_state": {"method": "r²SCAN", "program": "dft", "energy_above_hull_meV_per_atom": 55, "magnetic_order": "ferromagnetic"}, "notes_on_the_results": {"notes": ["The plasma frequency is 2.35 eV in the ab plane and 3.60 along c, with a root mean square of 2.83.", "The resistivity times λ is 22.7 × 10⁻¹⁶ Ω m² in the ab plane and 11.1 along c, with a harmonic mean of 16.8.", "The mean plasma frequency is 2.35 eV for the majority spin and 1.57 eV for the minority spin, which add in squares. In these sums the two spins have 0.31 and 0.39 states per eV and atom, with root-mean-square velocities of 3.06 and 1.83 × 10⁵ m/s. With one relaxation time, the current's spin polarisation is 38%, in favour of the majority spin."]}, "run_times": {"this_property": ["r²SCAN single point with band energies, 5 runs (12 atoms, 600 k-points, spin-polarised): from 51 s (bands at 56 k-points) to 3.4 min (bands at 280 k-points) on 4 vCPUs, summing to 8.7 min.", "r²SCAN single point with band energies, 2 runs (12 atoms, 600 k-points, spin-polarised): 29 s (bands at 337 k-points) and 34 s (bands at 320 k-points) on 16 vCPUs (AMD EPYC).", "r²SCAN single point with band energies (12 atoms, 600 k-points, bands at 320 k-points, spin-polarised): 5 s on one H100 GPU.", "BoltzTraP2, band interpolation and Boltzmann transport, 4 runs (12 atoms): from 5 s (16 bands, 56 irreducible k-points) to 10 s (18 bands, 675 irreducible k-points) on 4 vCPUs (Intel Xeon), summing to 28 s.", "Together these used 53 vCPU-minutes and 5 s of an H100."]}}